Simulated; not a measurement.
{"formula": "LiTaN2", "space_group": "C2/c", "property": "spin–orbit splittings at the band edges", "method": {"name": "r²SCAN with spin–orbit coupling", "program": "dft", "known_error": "In our tests on 11 semiconductors with no atom heavier than tellurium, r²SCAN's split-off energies were typically 5% under the measured ones (in Carrier and Wei, arXiv:cond-mat/0403409), while its gaps are usually too narrow, and its spin splittings have had only one test against measurement (Sakano et al., arXiv:1205.3005)."}, "notes": ["The bands, and so the gap, were made self-consistent with spin–orbit coupling, with no atom moved.", "The crystal has an inversion, which with time reversal keeps every level twofold, so no band's spins are split.", "The remaining notes are on the crystal's structure and ground state.", "The gap in r²SCAN is typically 20 to 30% too narrow, by our tests."], "caution": "The crystal's structure or ground state is in some doubt; see the notes after the results.", "structure": {"cell": {"a": 5.984, "b": 11.949, "c": 5.386, "beta": 121.9}, "sites": [["Li", "4e", 0, 0.0539, 0.25], ["Li", "4e", 0, 0.822, 0.25], ["Ta", "4e", 0, 0.3052, 0.25], ["Ta", "4e", 0, 0.5663, 0.25], ["N", "8f", 0.2121, 0.4367, 0.2059], ["N", "8f", 0.2307, 0.3115, 0.7108]], "relaxed_in": "r²SCAN", "starting_structure": "a calculated one from the Alexandria database"}, "values": {"r²SCAN_gap_without_the_coupling_eV": 1.15, "r²SCAN_gap_with_the_coupling_eV": 1.11, "valence_top_at": "Γ", "conduction_bottom_at": "Γ", "valence_split_off_energy_eV": 0.16, "valence_spin_splitting_meV": 0, "valence_spin_splitting_coefficient_α_eV_Å": 0, "conduction_spin_splitting_meV": 0, "conduction_spin_splitting_coefficient_α_eV_Å": 0}, "ground_state": {"method": "r²SCAN", "program": "dft", "energy_above_hull_meV_per_atom": 9, "magnetic_order": "none"}, "notes_on_the_results": {"notes": ["Without the coupling, the valence edge at Γ has three levels within 78 meV. With it, the second pair of levels there lies 54 meV lower than the first, and the third 198 meV lower. That fits one threefold level which the crystal field has split, with a split-off energy of 162 meV, though the levels' orbitals weren't examined.", "Without the coupling, the conduction edge isn't a threefold level that lies clear of the other bands, so it gets no split-off energy.", "The remaining notes are on the crystal's structure and ground state.", "The crystal lies 9 meV per atom above another structure of this formula, one from the Materials Project in space group I4_1/amd."]}, "run_times": {"this_property": ["r²SCAN+SOC single point with band energies (16 atoms, 60 k-points, with a search for the band edges over many further k-points): 6 s on 16 vCPUs (AMD EPYC)."]}}